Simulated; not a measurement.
{"formula": "ICl3", "space_group": "P-1", "property": "spin–orbit splittings at the band edges", "method": {"name": "r²SCAN with spin–orbit coupling", "program": "dft", "known_error": "In our tests on 11 semiconductors with no atom heavier than tellurium, r²SCAN's split-off energies were typically 5% under the measured ones (in Carrier and Wei, arXiv:cond-mat/0403409), while its gaps are usually too narrow, and its spin splittings have had only one test against measurement (Sakano et al., arXiv:1205.3005)."}, "notes": ["The bands, and so the gap, were made self-consistent with spin–orbit coupling, with no atom moved.", "The crystal has an inversion, which with time reversal keeps every level twofold, so no band's spins are split.", "Coordinates of k are in the reciprocal axes of the conventional cell."], "caution": "The crystal's structure or ground state is in some doubt; see the notes after the results.", "structure": {"cell": {"a": 5.412, "b": 5.682, "c": 8.303, "alpha": 72.12, "beta": 77.56, "gamma": 80.85}, "sites": [["I", "2i", 0.1821, 0.0014, 0.1859], ["Cl", "2i", 0.1297, 0.2934, 0.86], ["Cl", "2i", 0.215, 0.7258, 0.462], ["Cl", "2i", 0.4592, 0.276, 0.2049]], "relaxed_in": "r²SCAN+rVV10", "starting_structure": "a measured one from the Crystallography Open Database"}, "values": {"r²SCAN_gap_without_the_coupling_eV": 1.76, "r²SCAN_gap_with_the_coupling_eV": 1.75, "valence_top_at": "zone-boundary point k = (0.5, 0, 0.5)", "conduction_bottom_at": "near k = (0.2, 0.33, −0.21)", "valence_spin_splitting_meV": 0, "valence_spin_splitting_coefficient_α_eV_Å": 0, "conduction_spin_splitting_meV": 0, "conduction_spin_splitting_coefficient_α_eV_Å": 0}, "ground_state": {"method": "r²SCAN+rVV10", "program": "dft", "energy_above_hull_meV_per_atom": 0, "magnetic_order": "none"}, "notes_on_the_results": {"notes": ["Without the coupling, neither edge is a threefold level that lies clear of the other bands, so no split-off energy is given.", "The remaining notes are on the crystal's structure and ground state.", "In our tests on crystals of molecules, so narrow a gap in r²SCAN+rVV10 was typically 25 to 40% narrower than HSE06's, which may itself be too narrow."]}, "run_times": {"this_property": ["r²SCAN single point, 2 runs (8 atoms): 8 s (48 k-points) and 15 s (168 k-points) on 4 vCPUs (AMD EPYC).", "r²SCAN single point with band energies (8 atoms, 48 k-points, bands at 171 k-points): 8 s on 16 vCPUs (AMD EPYC).", "r²SCAN single point with band energies, 2 runs (8 atoms, 48 k-points): 11 s (bands at 45 k-points) and 17 s (bands at 75 k-points) on 4 vCPUs (AMD EPYC).", "r²SCAN+SOC single point with band energies (8 atoms, 48 k-points, with a search for the band edges over many further k-points): 16 s on 16 vCPUs (AMD EPYC).", "Together these used 9.8 vCPU-minutes."]}}